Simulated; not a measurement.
{"what": "the O 1s XPS line, atom by atom", "series": ["the O 1s line in this stack, by the atom's bonds and depth, with typical atoms of the commonest and the most unlike bondings", "the O 1s line of O in each bonding at an interface, from that of the amorphous SiO₂ there, by the stack"], "stack": "nitrided SiO₂ on the polar faces of 4H-SiC", "model": "The clean cell has 283 atoms and is 11.1 × 11.1 Å in the plane. It repeats 15 Å of 4H-SiC and 12 Å of amorphous SiO₂, with no vacuum. In the plane the 4H-SiC has r²SCAN's lattice constant (a = 3.078 Å). The film is one small, fully bonded network of about 2.3 g/cm³, which stands in for the glass. It has five N atoms near interface 1, but its band edges and permittivity are taken as the pure oxide's. Interface 1 has six Si–O and five Si–N bonds to the film, with one C adatom on three Si. Interface 2 has three C–Si and three C–O bonds to the film, with eight threefold N atoms in place of C. The cell is one of 48 networks that were annealed by switching bonds under a model of springs, with three H atoms on chosen sorts of site. The learned potential PET-MAD relaxed the lowest, and r²SCAN chose among eight for a low energy, a clean gap, a small field in the channel and a usual density. The cell was aged until 47 anneals and pushes with PET-MAD proposed nothing that r²SCAN put 0.01 eV lower. r²SCAN then relaxed its atoms and its period. A real interface has many local structures, and this is only one.", "method": "XPS binding energies by ΔSCF in VASP 6.6.1, with plane waves to 420 eV and PAW potentials, in the screened hybrid HSE06, the meta-GGA r²SCAN and the GGA PBEsol, each self-consistent. A binding energy is the total energy with one core electron taken from one atom, less the ground state's, with the atoms held. The valence electrons relax about the hole. The hole is spherical and has no spin, and the other core electrons are frozen, so there are no multiplets, spin–orbit splittings, satellites or widths. The structures were relaxed beforehand in our DFT code's HSE06. The runs have the one k-point (¼, ¼, ¼). The electron leaves the cell, and the hole's periodic images are removed by this study's own solution of Komsa and Pasquarello's model, with the layers' calculated optical permittivities. That leaves a lone hole at its nearest interface, with the thick layer on each side going on for ever, and with any layer of under 8.5 Å between them as it is. No layer has free carriers. The PAW files are C, H, N, O and Si_GW. VASP's warning from BRMIX comes once, as a charged cell's run starts from neutral atoms' densities, and is harmless there. Where mixing didn't settle, a run went on by direct minimisation, and any error from FEXCP is that first try's.", "known_errors": "Against measurements, this study's HSE06 values (r²SCAN's at metals) were off on average by 0.32 eV (28.4%) in 55 shifts of atoms at interfaces or defects (with the right sign in 50 of the 51 of 0.3 eV or more), 0.33 eV (12.1%) in 16 shifts between layers (with the right sign in 16 of the 16 of 0.3 eV or more) and 0.42 eV (42% of a typical shift of 1 eV) in 38 lines counted from another element's or from a metal's Fermi level. Our marks are 25% with nine right signs in ten for each of the first two groups, and 0.5 eV for the third. By those, the first misses. Without GeO₂'s values, whose miss led us to change Ge's PAW file, the first group was 0.29 eV (26.6%) off, and the first misses. 49 more measured values have no calculated one. A measured peak's assignment to a bonding is itself often inferred, and some were measured on another shell, as Ga's and Ge's 3d. Of the shifts in the first two groups, O's 12 were 0.50 eV (32.1%) off. As a test of the frozen core, HSE06's shifts between gas molecules were set against all-electron ΔSCF in PySCF: O 1s was, on average over 15 shifts, 0.02 eV (1%) off. In r²SCAN, a cell of twice the area moved six shifts in three clean stacks by up to 0.04 eV (4% of a shift of 1 eV), and a 4 × 4 mesh of k-points by up to 0.01. A shift between two layers includes this model's interface dipole. Its error can only be judged from the band offsets, which have the functional's own error too.", "conventions": "A shift is positive where the binding energy is higher, and counts from a layer's mean line in the clean stack: O 1s from that of the amorphous SiO₂. A mean line is that of the layer's regular inner atoms, with their mean initial state and the mean screening of up to three of them. A shift's initial-state part is that of the core's Kohn–Sham level in the ground state, and its final-state part is the rest, which comes from how the hole is screened. Each binding energy is calculated as a difference from the same line in a gas, and put on an absolute scale by the measured O 1s at 539.9 eV in H₂O (as given in Huang, J. Chem. Theory Comput., 20, 7990, 2024). A shift uses no measured value. The valence edge of 4H-SiC is its bulk's, at the layer's middle in the clean stack, in each functional's own bands, and a crystal's includes spin–orbit coupling. Its distance from this cell's last filled level is our DFT code's, with r²SCAN's for PBEsol. A measurement from the Fermi level is higher by that level's height over the edge. An IAO charge is an atom's charge in our DFT code's intrinsic atomic orbitals, in HSE06, without the hole. Atoms keep their numbers in the clean stack. A depth counts from the plane that divides two layers, which an interface's own atoms can lie on either side of. Interface 1 is the Si face, (0001), of 4H-SiC under nitrided SiO₂. Interface 2 is the C face, (000-1), of 4H-SiC under nitrided SiO₂.", "mean_lines": [{"line": "O 1s", "layer": "amorphous SiO₂", "inner_atoms": 40, "of_which_a_hole_counts_in_the_mean": 3, "shift_eV": "the zero", "O 1s binding energy from the valence edge of 4H-SiC, eV": {"HSE06": 530.86, "r²SCAN": 531.33, "PBEsol": 531.56}, "standard_deviation_of_their_initial_state_shifts_in_PBEsol_eV": 0.13, "slope_of_the_layer's_initial_state_shifts_along_z_in_PBEsol_eV_per_nm": -0.11, "part of the line that is screening by the other layers, in the continuum model, eV": -0.16}], "atoms_with_a_hole": [{"atom": "O255", "place": "0.9 Å into the amorphous SiO₂ from interface 1", "bonds_angstrom": {"Si195": 1.621, "Si174": 1.634}, "bond_angles_degrees": [124], "iao_charge": -0.89, "O 1s shift, eV": {"HSE06": -0.8, "r²SCAN": -0.79, "PBEsol": -0.81}, "parts_of_PBEsol's_shift_eV": {"initial_state": -0.08, "final_state": -0.73}}, {"atom": "O272", "place": "4.6 Å into the amorphous SiO₂ from interface 1", "bonds_angstrom": {"Si201": 1.625, "Si214": 1.634}, "bond_angles_degrees": [150], "iao_charge": -0.91, "O 1s shift, eV": {"HSE06": 0.17, "r²SCAN": 0.18, "PBEsol": 0.16}, "parts_of_PBEsol's_shift_eV": {"initial_state": 0.23, "final_state": -0.07}}, {"atom": "O240", "place": "6.0 Å into the amorphous SiO₂ from interface 2", "bonds_angstrom": {"Si212": 1.625, "Si215": 1.635}, "bond_angles_degrees": [134], "iao_charge": -0.92, "O 1s shift, eV": {"HSE06": 0.13, "r²SCAN": 0.12, "PBEsol": 0.13}, "parts_of_PBEsol's_shift_eV": {"initial_state": 0.07, "final_state": 0.06}}, {"atom": "O223", "place": "5.7 Å into the amorphous SiO₂ from interface 2", "bonds_angstrom": {"Si221": 1.632, "Si213": 1.635}, "bond_angles_degrees": [115], "iao_charge": -0.93, "O 1s shift, eV": {"HSE06": -0.03, "r²SCAN": -0.05, "PBEsol": -0.07}, "parts_of_PBEsol's_shift_eV": {"initial_state": -0.07, "final_state": 0.0}}, {"atom": "O275", "place": "0.7 Å into the amorphous SiO₂ from interface 2", "bonds_angstrom": {"C8": 1.444, "Si219": 1.629}, "bond_angles_degrees": [133], "iao_charge": -0.68, "O 1s shift, eV": {"HSE06": -0.31, "r²SCAN": -0.33, "PBEsol": -0.27}, "parts_of_PBEsol's_shift_eV": {"initial_state": 0.57, "final_state": -0.84}}], "agreement_of_the_functionals_on_those_shifts": {"margin": 0.1, "all methods": {"on_each_atom's_sign": {"agree": 4, "disagree": 0, "too_close_to_tell": 1}, "on_each_pair's_order": {"agree": 9, "disagree": 0, "too_close_to_tell": 1}}, "r²SCAN against HSE06": {"on_each_atom's_sign": {"agree": 4, "disagree": 0, "too_close_to_tell": 1}, "on_each_pair's_order": {"agree": 9, "disagree": 0, "too_close_to_tell": 1}, "mean_difference": -0.006, "mean_absolute_difference_as_percent_of_the_mean_size": 4.9, "mean_absolute_difference_in_changes_between_atoms_as_percent_of_their_mean_size": 3.8}, "PBEsol against HSE06": {"on_each_atom's_sign": {"agree": 4, "disagree": 0, "too_close_to_tell": 1}, "on_each_pair's_order": {"agree": 9, "disagree": 0, "too_close_to_tell": 1}, "mean_difference": -0.004, "mean_absolute_difference_as_percent_of_the_mean_size": 6.9, "mean_absolute_difference_in_changes_between_atoms_as_percent_of_their_mean_size": 7.1}}, "PBEsol's initial-state shifts of all the O atoms, with no hole": [{"layer": "amorphous SiO₂", "bonded_to": "one C and one Si", "atoms": 3, "mean_eV": 0.6, "range_eV": [0.49, 0.74]}, {"layer": "amorphous SiO₂", "bonded_to": "two Si", "atoms": 59, "mean_eV": 0.02, "range_eV": [-0.3, 0.35]}], "median minutes for one hole on 32 CPUs, with each functional starting from the last one's orbitals": {"PBEsol": 3.3, "r²SCAN": 4.0, "HSE06": 20.4}, "run_times": ["single points of the ground state in VASP, in PBEsol, then r²SCAN, then HSE06 (283 atoms): 2,586 s on 32 vCPUs (AMD EPYC).", "single points with a core hole in VASP, in PBEsol, then r²SCAN, then HSE06, 5 runs (283 atoms): 1,193 to 2,212 s each on 32 vCPUs (AMD EPYC)."]}